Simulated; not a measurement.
{"formula": "Cu2MnZrS4", "space_group": "I-42m", "property": "band gap and magnetic moments under pressure", "method": {"name": "r²SCAN, from cells of slightly less and more volume with the shape and atoms relaxed, at 0 K", "program": "dft", "known_error": "In our tests of r²SCAN on nine mostly stiff crystals without moments, the gap's dE/d ln V was on average 1.0 eV from the measured one and its dE/dP 7 meV per GPa, though a soft crystal's error per GPa can be many times that, and those tests say nothing of a magnet's slopes."}, "notes": ["The remaining notes are on the crystal's structure and ground state.", "r²SCAN can choose the wrong magnetic order, or give one to a crystal that really has none."], "caution": "Some of these results are doubtful; see the notes after them.", "structure": {"cell": {"a": 5.51, "c": 10.707}, "sites": [["Cu", "4d", 0, 0.5, 0.25], ["Mn", "2a", 0, 0, 0], ["Zr", "2b", 0, 0, 0.5], ["S", "8i", 0.2472, 0.2472, 0.1336]], "relaxed_in": "r²SCAN", "starting_structure": "a calculated one from the Alexandria database"}, "values": {"gap_slope_with_pressure_meV_per_GPa": 2.5, "gap_slope_with_log_volume_eV": -0.18, "least_direct_gap_slope_with_log_volume_eV": -0.18, "log_moment_slope_with_log_volume": 0.12, "hydrostatic_bulk_modulus_GPa": 73.8}, "ground_state": {"method": "r²SCAN", "program": "dft", "energy_above_hull_meV_per_atom": 61, "band_gap_eV": 1.42, "magnetic_order": "antiferromagnetic"}, "notes_on_the_results": {"notes": ["With 2% less and more volume (steps of 0.02 in ln V), and the shape and atoms relaxed, in the same magnetic order, the pressure changes by +1.54 and −1.41 GPa, which is a bulk modulus of 73.8 GPa. Each 1% of volume changes a by 0.33% and c by 0.35%.", "The r²SCAN gap changes by +4 meV when squeezed and by −4 meV when stretched, so dE/d ln V is −0.18 eV and dE/dP is 2.5 meV per GPa.", "The gap stays direct, so the least direct gap has nearly the same slope.", "The integral of the spin density's size, which is 0.61 μB per atom, changes by −0.24% when squeezed and by +0.22% when stretched, so d ln m/d ln V is 0.12.", "A slope of under 1 eV in the volume is within the method's error, so even its sign is unsure.", "The remaining notes are on the crystal's structure and ground state.", "Without a U, the gap in r²SCAN of a compound with moments on an open d shell can be several times too narrow."]}, "run_times": {"this_property": ["r²SCAN relaxation in a fixed cell, 7 runs (16 atoms, 120 k-points, spin-polarised): from 55 s (1 step) to 1.8 min (4 steps) on 16 vCPUs (Intel Xeon), summing to 8.8 min.", "r²SCAN single point with band energies, 3 runs (16 atoms, 120 k-points, spin-polarised): from 43 s (bands at 40 k-points) to 83 s (bands at 50 k-points) on 16 vCPUs (Intel Xeon), summing to 3.4 min.", "Together these used 3.3 vCPU-hours."]}}